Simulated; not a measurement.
{"formula": "W4Mo5", "space_group": "I4/mmm", "property": "relaxed structure and formation energy", "method": {"name": "r²SCAN", "program": "dft", "known_error": "On alloys and other crystals with few anions or none in our tests, it missed measured formation enthalpies by 0.05 eV per atom and volumes by 1.5% on average. Its competing phases and elements may have used one too. Put on one zero, their energies agreed within 0.13 meV per atom in nine of ten, but about one magnetic run in fifty ended in another state."}, "notes": ["A learned potential took the relaxation's first steps, and DFT finished it. No distortion of lower symmetry was looked for, except any that an order of spins or orbitals brings, so the crystal may be unstable against one.", "The values with spin–orbit coupling rest on a further run, with no atom moved. All the others leave it out.", "The hull is built from a list of measured and predicted phases of these elements, in the same method. Most of those were relaxed by a learned potential and then loosely by DFT, which in a few left the potential's cell as it was.", "In our tests the cohesive energies of 22 transition metals missed by 0.4 eV per atom on average, and a compound carries its elements' errors in proportion.", "The states at the Fermi level are averaged over about 0.1 eV.", "A label such as Mo1 counts that element's sites, in the structure's order.", "The formation energy is relative to bcc W and bcc Mo.", "Our list of phases has no other structure of this formula, so none was compared."], "structure": {"cell": {"a": 9.476, "c": 3.157}, "sites": [["W", "8h", 0.3333, 0.3333, 0], ["Mo", "2a", 0, 0, 0], ["Mo", "8i", 0.3333, 0, 0]], "relaxed_in": "r²SCAN", "before_relaxation": {"source": "a calculated one from the Alexandria database", "space_group": "I4/mmm", "cell": {"a": 9.512, "c": 3.177}, "sites": [["W", "8h", 0.3334, 0.3334, 0], ["Mo", "2a", 0, 0, 0], ["Mo", "8i", 0.3334, 0, 0]]}}, "values": {"formation_energy_eV_per_atom": 0.003, "energy_above_hull_meV_per_atom": 10, "cohesive_energy_eV_per_atom": 6.67, "band_gap_eV": 0.0, "states_at_fermi_level_per_eV_per_atom": 0.44, "unenhanced_sommerfeld_coefficient_mJ_per_K2_per_mol_of_atoms": 1.04, "density_g_per_cm3": 14.24, "volume_Å3_per_atom": 15.75, "magnetic_order": "none", "formation_energy_with_spin_orbit_eV_per_atom": 0.011, "band_gap_with_spin_orbit_eV": 0.0, "states_at_fermi_level_with_spin_orbit_per_eV_per_atom": 0.43, "dimensions_of_bonding": 3, "is_polar": false, "nearest_neighbours_Å": {"Mo–Mo": 2.73, "W–Mo": 2.73, "W–W": 2.73}, "neighbours": {"W": "6 W (2 at 2.73 and 4 at 3.16 Å) and 8 Mo (2 at 2.73, 4 at 2.74 and 2 at 3.16 Å)", "Mo1": "8 W at 2.73 Å and 6 Mo at 3.16 Å", "Mo2": "8 Mo (4 at 2.73 and 4 at 3.16 Å) and 6 W (4 at 2.74 and 2 at 3.16 Å)"}, "lowest_mixture_of_other_formulas": [{"formula": "WMo", "space_group": "Pm-3m", "share_of_atoms": 0.889, "formation_energy_eV_per_atom": -0.008, "structure_is_from": "OQMD"}, {"formula": "Mo", "share_of_atoms": 0.111}], "energy_above_that_mixture_meV_per_atom": 10}, "notes_on_the_results": {"notes": ["The relaxed crystal is itself among the listed phases, one from Alexandria.", "No lower state came from starting with parallel spins."]}, "run_times": {"relaxation_and_ground_state": ["The learned potential PET-MAD, first guess at the structure, which DFT may not use (9 atoms): 13 s on 4 vCPUs (Intel Xeon).", "r²SCAN single point, 5 runs (9 atoms): from 6 s (81 k-points, spin-polarised) to 10 s (648 k-points) on 4 vCPUs, summing to 40 s.", "r²SCAN relaxation (9 atoms, 375 k-points, 5 steps): 12 s on 16 vCPUs (AMD EPYC).", "r²SCAN single point with band energies (9 atoms, 375 k-points, bands at 159 k-points): 6 s on 16 vCPUs (AMD EPYC).", "r²SCAN single point with density of states (9 atoms, 135 k-points, 1,080-point k-mesh for the density of states): 17 s on 4 vCPUs (Intel Xeon Platinum 8259CL).", "r²SCAN+SOC single point with density of states (9 atoms, 135 k-points, 1,080-point k-mesh for the density of states): 3 s on one H100 GPU.", "Together these used 9.5 vCPU-minutes and 3 s of an H100."]}}